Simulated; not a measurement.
{"formula": "Rb2PrCl5", "space_group": "Pnma", "property": "electric field gradients and quadrupole couplings", "method": {"name": "r²SCAN+rVV10", "program": "our DFT code", "known_error": "In our tests on 74 crystals, 83 quadrupole couplings of various elements lay typically 10% from the measured ones, and within 25% four times in five, though small ones can be far off."}, "notes": ["The gradients are for atoms at rest. Vzz is the tensor's principal value of largest size. A coupling is the size of eQVzz/h, for the isotope's tabulated quadrupole moment Q (Stone, IAEA, INDC(NDS)-0833, 2021). A site's number counts its element's sites in the structure's order.", "Any hyperfine field from the 4f moments of Pr is left out.", "The remaining notes are on the crystal's structure and ground state.", "Pr is calculated as trivalent, with its 4f electrons held in the core, so their moment and levels are left out. Its PAW file is pslibrary's, regenerated with an added f projector that was set by agreement with VASP.", "The gap in r²SCAN+rVV10 is usually too narrow, but the 4f levels that are left out, above all Pr's and Tb's, can really lie inside a wide gap, and make the real one narrower still."], "caution": "Some of these results are doubtful; see the notes after them.", "values": {"sites": {"Rb": {"Vzz_1e21_V_per_m2": -2.06, "asymmetry": 0.88, "isotope": "87Rb", "quadrupole_coupling_size_MHz": 6.66, "highest_NQR_line_MHz": 3.74}, "Pr": {"Vzz_1e21_V_per_m2": null}, "Cl1": {"Vzz_1e21_V_per_m2": 4.17, "asymmetry": 0.17, "Vzz_axis": "along c (towards a neighbouring Pr)", "isotope": "35Cl", "quadrupole_coupling_size_MHz": 8.24, "highest_NQR_line_MHz": 4.14}, "Cl2": {"Vzz_1e21_V_per_m2": 2.61, "asymmetry": 0.01, "Vzz_axis": "towards a neighbouring Pr", "isotope": "35Cl", "quadrupole_coupling_size_MHz": 5.15, "highest_NQR_line_MHz": 2.57}, "Cl3": {"Vzz_1e21_V_per_m2": 3.33, "asymmetry": 0.95, "Vzz_axis": "towards a neighbouring Pr", "isotope": "35Cl", "quadrupole_coupling_size_MHz": 6.58, "highest_NQR_line_MHz": 3.75}, "Cl4": {"Vzz_1e21_V_per_m2": 3.22, "asymmetry": 0.94, "Vzz_axis": "at 39° to its shortest bond (to Pr)", "isotope": "35Cl", "quadrupole_coupling_size_MHz": 6.36, "highest_NQR_line_MHz": 3.62}}}, "structure": {"cell": {"a": 12.927, "b": 8.947, "c": 8.111}, "sites": [["Rb", "8d", 0.1705, 0.0076, 0.0613], ["Pr", "4c", 0.0065, 0.25, 0.5749], ["Cl", "4c", 0.0081, 0.25, 0.9198], ["Cl", "4c", 0.183, 0.25, 0.3796], ["Cl", "4c", 0.2962, 0.25, 0.8438], ["Cl", "8d", 0.0723, 0.5438, 0.6686]], "relaxed_in": "r²SCAN+rVV10", "starting_structure": "a calculated one from the Materials Project"}, "ground_state": {"method": "r²SCAN+rVV10", "program": "our DFT code", "energy_above_hull_meV_per_atom": 0, "magnetic_order_without_4f_moments": "none"}, "notes_on_the_results": {"notes": ["In 10²¹ V/m², Vzz comes out as −7.05 (asymmetry 0.42) at Pr. That isn't given as a value, since the 4f electrons are frozen as a round shell, which leaves out their own gradient.", "By Löwdin's projections, Cl1's p orbital along the axis of Vzz holds 1.81 electrons, and the two across it 1.92 each on average; Cl3's p orbital along the axis of Vzz holds 1.82 electrons, and the two across it 1.91 each on average; Cl4's p orbital along the axis of Vzz holds 1.79 electrons, and the two across it 1.88 each on average. These counts move charge from anions to cations, so they compare only between sites with like neighbours, and to about 0.03 electron. In our tests an imbalance of under 0.2 electron followed the gradient poorly.", "Where the asymmetry is near 1, Vzz's sign and axis say little."]}, "run_times": {"this_property": ["Our DFT code, r²SCAN+rVV10 single point with electric field gradients (32 atoms, 54 k-points): 34 s on 16 vCPUs (AMD EPYC).", "Our DFT code, r²SCAN+rVV10 single point (32 atoms, 54 k-points): 39 s on 16 vCPUs (AMD EPYC).", "Together these used 19 vCPU-minutes."]}}